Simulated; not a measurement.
{"formula": "NdCuGa3", "space_group": "I4mm", "property": "relaxed structure and formation energy", "method": {"name": "r²SCAN", "program": "our DFT code", "known_error": "On compounds of trivalent lanthanides with 4f in the core in our tests, it missed measured volumes by 1.5% and five formation enthalpies by 0.1 eV per atom on average. Its competing phases and elements may have used one too. Put on one zero, their energies agreed within 0.13 meV per atom in nine of ten, but about one magnetic run in fifty ended in another state."}, "notes": ["A learned potential took the relaxation's first steps, and DFT finished it. No distortion of lower symmetry was looked for, except any that an order of spins or orbitals brings, so the crystal may be unstable against one.", "The hull is built from a list of measured and predicted phases of these elements, in the same method. Most of those were relaxed by a learned potential and then loosely by DFT, which in a few left the potential's cell as it was.", "The states at the Fermi level are averaged over about 0.1 eV.", "A label such as Ga1 counts that element's sites, in the structure's order.", "The formation energy is relative to double hcp Nd, fcc Cu and α-Ga.", "Nd is calculated as trivalent, with its 4f electrons held in the core, so their moment and levels are left out. Its PAW file is pslibrary's, regenerated with an added f projector that was set by agreement with VASP.", "Holding 4f in the core leaves false steps in formation energy from one lanthanide to the next. The energy above the hull mostly cancels these steps. A frozen 4f shell overstates the lanthanides' contraction. In our r²SCAN tests against measured cells, insulators' volumes were typically 2% too large with Pr or Nd and 1 to 2% too small with Dy to Tm, against 0.5% too large with Y, La or Lu."], "caution": "Some of these results are doubtful; see the notes after them.", "values": {"formation_energy_eV_per_atom": -0.589, "energy_above_hull_meV_per_atom": 0, "band_gap_eV": 0.0, "states_at_fermi_level_per_eV_per_atom": 0.26, "unenhanced_sommerfeld_coefficient_mJ_per_K2_per_mol_of_atoms": 0.61, "density_g_per_cm3": 7.54, "volume_Å3_per_atom": 18.36, "magnetic_order_without_4f_moments": "none", "dimensions_of_bonding": 3, "is_polar": true, "nearest_neighbours_Å": {"Cu–Ga": 2.37, "Nd–Ga": 3.12}, "neighbours": {"Nd": "12 Ga (4 at 3.12, 4 at 3.33 and 4 at 3.36 Å) and 4 Cu at 3.29 Å", "Cu": "5 Ga (1 at 2.37 and 4 at 2.42 Å) and 4 Nd at 3.29 Å", "Ga1": "1 Cu at 2.37 Å, 4 Ga at 2.65 Å and 4 Nd at 3.12 Å", "Ga2": "2 Cu at 2.42 Å, 6 Ga (2 at 2.65 and 4 at 2.97 Å) and 4 Nd (2 at 3.33 and 2 at 3.36 Å) [distorted cuboctahedron]"}, "lowest_mixture_of_other_formulas": [{"formula": "Nd2Cu3Ga5", "space_group": "Ibam", "share_of_atoms": 0.581, "formation_energy_eV_per_atom": -0.557, "structure_is_from": "Alexandria"}, {"formula": "Nd3Ga8", "space_group": "Immm", "share_of_atoms": 0.213, "formation_energy_eV_per_atom": -0.694, "structure_is_from": "Alexandria"}, {"formula": "NdCuGa6", "space_group": "P4/mmm", "share_of_atoms": 0.206, "formation_energy_eV_per_atom": -0.383, "structure_is_from": "Alexandria"}], "energy_above_that_mixture_meV_per_atom": -38}, "measured": ["Measured at an unlisted temperature: a = 4.202 Å and c = 10.415 Å (Subbarao et al., Inorganic Chemistry, 2015; COD 4344614). The relaxed volume is 0.2% smaller. In the measured cell, the relaxed fractional coordinates put every atom within 0.14 Å of its measured place. One Ga atom's 4 nearest Ga in the measured crystal lie at a mean of 2.54 Å, and in the relaxed one the same atoms lie at a mean of 2.65 Å. One Ga atom's 2 nearest Cu in the measured crystal lie at a mean of 2.53 Å, and in the relaxed one the same atoms lie at a mean of 2.42 Å. Either the calculation or the measurement may be at fault, since published coordinates are often much less sure than the cell.", "The measured magnetic order is antiferromagnetic, k = (0.2, 0, 0), at 0.3 K, by neutron diffraction, on a single crystal (Rai et al., Journal of Magnetism and Magnetic Materials, 2024). The calculation holds the 4f electrons of Nd in the core, and so leaves out their moments.", "The measured Néel temperature is 3.3 K, by heat capacity and susceptibility, on a single crystal (Rai et al., Journal of Magnetism and Magnetic Materials, 2024). The calculation holds the 4f electrons of Nd in the core, and so leaves out their moments.", "A real order can be non-collinear, or repeat over a longer distance than any of the few arrangements that are calculated.", "Measured: volume 18.39 Å³/atom (293 K, diffraction).", "Measured: volume 18.29 Å³/atom (200 K, diffraction)."], "structure": {"cell": {"a": 4.204, "c": 10.386}, "sites": [["Nd", "2a", 0, 0, 0], ["Cu", "2a", 0, 0, 0.3644], ["Ga", "2a", 0, 0, 0.5927], ["Ga", "4b", 0, 0.5, 0.2482]], "relaxed_in": "r²SCAN", "before_relaxation": {"source": "a measured one from the Crystallography Open Database", "space_group": "I4mm", "cell": {"a": 4.202, "c": 10.415}, "sites": [["Nd", "2a", 0, 0, 0], ["Cu", "2a", 0, 0, 0.3877], ["Ga", "2a", 0, 0, 0.6146], ["Ga", "4b", 0, 0.5, 0.252]]}}, "notes_on_the_results": {"notes": ["Learned potentials relaxed some other structures of this formula and put them higher, and DFT didn't calculate them, so one may still be lower. The nearest is in space group I-4m2, and is estimated to lie about 35 meV per atom higher.", "The relaxed crystal is itself among the listed phases, and the Materials Project or the COD lists a sample in its space group.", "No lower state came from starting with parallel spins."]}, "run_times": {"relaxation_and_ground_state": ["The learned potential PET-OMat, first guess at the structure, which DFT may not use (5 atoms): 12 s on 4 vCPUs (AMD EPYC).", "Our DFT code, r²SCAN single point, 5 runs (5 atoms): from 7 s (400 k-points, light settings) to 12 s (972 k-points) on 4 vCPUs (AMD EPYC), summing to 50 s.", "Our DFT code, r²SCAN relaxation, 2 runs (5 atoms, 5 steps): 12 s (400 k-points) and 18 s (972 k-points) on 4 vCPUs (AMD EPYC).", "Our DFT code, r²SCAN single point with band energies (5 atoms, 512 k-points, bands at 210 k-points): 24 s on 4 vCPUs (AMD EPYC).", "Together these used 7.7 vCPU-minutes."]}}